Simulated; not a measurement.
{"formula": "LaPdCuAu", "space_group": "R3m", "property": "electric field gradients and quadrupole couplings", "method": {"name": "r²SCAN", "program": "our DFT code", "known_error": "These runs use's own PAW data, which differ from the ground state's."}, "notes": ["The gradients are for atoms at rest. Vzz is the tensor's principal value of largest size. A coupling is the size of eQVzz/h, for the isotope's tabulated quadrupole moment Q (Stone, IAEA, INDC(NDS)-0833, 2021).", "Spin–orbit coupling is left out, which can move the gradients at and beside Au. In our tests it moved some heavy elements' by next to nothing, and Bi's in Bi₂Se₃ by over half."], "caution": "Some of these results are doubtful; see the notes after them.", "values": {"sites": {"La": {"Vzz_1e21_V_per_m2": -8.09, "asymmetry": 0.0, "isotope": "139La", "quadrupole_coupling_size_MHz": 40.3, "highest_NQR_line_MHz": 8.64}, "Pd": {"Vzz_1e21_V_per_m2": 8.22, "asymmetry": 0.0, "isotope": "105Pd", "quadrupole_coupling_size_MHz": 131, "highest_NQR_line_MHz": 39.4}, "Cu": {"Vzz_1e21_V_per_m2": 4.3, "asymmetry": 0.0, "isotope": "63Cu", "quadrupole_coupling_size_MHz": 22.9, "highest_NQR_line_MHz": 11.4}, "Au": {"Vzz_1e21_V_per_m2": 20.1, "asymmetry": 0.0, "Vzz_axis": "along c", "isotope": "197Au", "quadrupole_coupling_size_MHz": 266, "highest_NQR_line_MHz": 133}}}, "structure": {"cell": {"a": 4.394, "c": 14.956}, "sites": [["La", "3a", 0, 0, 0], ["Pd", "3a", 0, 0, 0.2122], ["Cu", "3a", 0, 0, 0.5108], ["Au", "3a", 0, 0, 0.7903]], "relaxed_in": "r²SCAN", "starting_structure": "a calculated one from the Alexandria database"}, "ground_state": {"method": "r²SCAN", "program": "our DFT code", "energy_above_hull_meV_per_atom": 71, "magnetic_order": "none"}, "notes_on_the_results": {"notes": ["By Löwdin's projections in our DFT code, Au's d orbitals hold 9.64 electrons, and dxy + dx²−y² − (dxz + dyz)/2 − dz² is 0.00, with z along the axis of Vzz. These counts move charge from anions to cations, so they compare only between sites with like neighbours, and to about 0.03 electron. A positive imbalance makes Vzz more positive, but uneven p orbitals, which aren't counted, often outweigh it.", "The gradient at Pd is what is left of large parts that cancel. In our repeats of gradients over 0.3 × 10²¹ V/m² that passed our other checks, our DFT code's and VASP's sizes differed by over a quarter at 3 of 36 sites of Pd.", "The gradient at Au is less sure than the known error says. Those of linear gold(I) were 11 to 38% too small, and those of square-planar gold(III) up to 1.9 mm/s off, most of all where the measured one is near zero.", "At La, Pd and Cu, a coarser mesh of k-points may change the gradient by up to a quarter, or by 0.04 × 10²¹ V/m² where it is small."]}, "run_times": {"this_property": ["Our DFT code, r²SCAN single point with electric field gradients (4 atoms, 16,000 k-points): 2.1 min on 16 vCPUs (Intel Xeon).", "Our DFT code, r²SCAN single point with electric field gradients on a coarser k-mesh as a check (4 atoms, 5,400 k-points): 63 s on 4 vCPUs (Intel Xeon).", "Our DFT code, r²SCAN single point (4 atoms, 2,700 k-points): 75 s on 4 vCPUs (Intel Xeon).", "Together these used 43 vCPU-minutes."]}}